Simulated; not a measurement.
{"fragment": "EtCpH", "formula": "C7H10", "abbreviations": {"EtCpH": "1-ethylcyclopentadiene, C7H10"}, "face": "Ir(111)", "about": "Part of a network of reactions for the thermal atomic layer deposition of Ir on itself. The slab was cut from the crystal at rev-vdW-DF2's lattice (a = 3.859 Å), and is 11.1 Å thick, with its lowest 67% of atoms held. In rev-vdW-DF2's tests of this slab with Cl, CO and an adatom, a finer k-mesh than the energies' moved an energy of adsorption by up to 0.02 eV (1.0%), a wider cell (where the site was the same) by 0.05 eV (2.3%), and more held layers by 0.06 eV (2.9%), where the percentages are of those energies' mean size.", "method": "Plane-wave PAW DFT. rev-vdW-DF2 made the structures and vibrations, from starts that learned potentials proposed, and r²SCAN+rVV10, optB88-vdW and RPBE are single points on those structures. optB88-vdW is close kin to rev-vdW-DF2, so their agreement shows little, and RPBE has no dispersion, so it binds large fragments too weakly. A star marks what is adsorbed. Each fragment is alone in its cell on a clean face, where a film that grows is crowded and rough. Energies are electronic, with no zero-point energy unless they say so. The slab is Ir96, with its lowest 64 atoms held, in a cell of 1.03 nm² by 30 Å, with a dipole correction. Its k-mesh is 2×2 shifted for structures and 3×3 shifted for energies, which are extrapolated from a Gaussian smearing of 0.2 eV. Each energy had a search for lower electronic states. rev-vdW-DF2's also tested for a magnet, and the other methods have spin only where it found one. Free molecules and solids were relaxed in rev-vdW-DF2 too, in cells and meshes of their own, and each method has one cutoff for them and the slab. Atoms count as bonded within 1.22 times the sum of their covalent radii plus 0.1 Å, and hollows of different stacking aren't told apart. Wavenumbers are with the slab held still, so by the reduced mass the stretch of a bond to one of its atoms is too low, by up to about half where that atom is much the lighter.", "search": "The learned potential PET-MAD relaxed 64 starts, which were made by docking it at random sites. It then tried 32 changes to the lowest. Another learned potential relaxed 96 more starts. DFT relaxed 4 of the proposed structures.", "known_errors": ["Against 9 binding energies of H, O and small molecules on Ru, Rh and Ir, derived from measurements, the mean absolute error was 0.33 eV (29% of the mean size) in rev-vdW-DF2, 0.49 (43%) in r²SCAN+rVV10, 0.33 (29%) in optB88-vdW and 0.29 (25%) in RPBE. In rev-vdW-DF2, all of them were too strong. RPBE's error is mostly that of NH₃ and two alkanes, which it binds too weakly or not at all. In rev-vdW-DF2, 7 differences between them of over 0.2 eV (0.61 on average) were 25% off, and 100% had the right sign. So rev-vdW-DF2 missed our pass mark (0.2 eV and 25%, with differences under 50% off and 85% right in sign). Trends between faces are barely tested. No measured case had a halogen, a precursor or a large ligand, or was on Mo or a compound.", "A random 75 early fragments were searched again, about three times as hard and from another seed. In rev-vdW-DF2 that found a state over 0.1 eV lower (3% of a mean formation energy) in 6 of them, by at most 0.8 eV. The larger ones among them had had about 50 to 65 starts on PET-MAD, where later ones have 112."], "first_starts_that_became_something_else_on_PET-MAD": {"cyclo[C(CH2CH3)CCHCHCH2]* + H*": 4, "cyclo[C(CH2CH3)CH2CHCCH]* + H*": 2}, "adsorption_energy_eV": {"reaction": "EtCpH(g) → EtCpH*", "rev-vdW-DF2": -2.56, "r²SCAN+rVV10": -3.0, "optB88-vdW": -2.46, "RPBE": -0.65, "range": "2.35 eV, 108% of their mean size (0.54 eV without RPBE)", "signs": "agree"}, "formation_energy_eV": {"reaction": "7 CH4(g) → EtCpH* + 9 H2(g)", "rev-vdW-DF2": 4.54, "r²SCAN+rVV10": 5.03, "optB88-vdW": 4.62, "RPBE": 7.3, "range": "2.76 eV, 51% of their mean size (0.49 eV without RPBE)", "signs": "agree"}, "desorption": {"about": "Whole, by detailed balance with an ideal gas, assuming that every collision sticks with no barrier, on 15 sites a nm². It may react sooner. The adsorbate's atoms vibrate harmonically on a rigid slab, with imaginary modes and those under 50 cm⁻¹ raised to that, which understates the entropy of what is loosely bound.", "°C": [200, 300, 400], "rev-vdW-DF2_zero_point_change_on_adsorbing_eV": 0.01, "free_energy_of_adsorption_at_10_Pa_eV": {"rev-vdW-DF2": [-1.07, -0.76, -0.45], "r²SCAN+rVV10": [-1.51, -1.2, -0.89], "optB88-vdW": [-0.97, -0.66, -0.35]}, "log10_rate_constant_per_s": {"rev-vdW-DF2": [-7.5, -2.8, 0.4], "r²SCAN+rVV10": [-12.1, -6.6, -2.8], "optB88-vdW": [-6.4, -1.9, 1.2], "range": [5.7, 4.7, 4.0]}, "unbound_at_this_structure_or_too_weakly_bound_for_a_rate_in": ["RPBE"]}, "in_rev-vdW-DF2": {"bonded": "C to 1 Ir (×4)", "bonds_to_the_slab_Å": {"C8–Ir(s)": [2.16], "C9–Ir(s)": [2.23], "C11–Ir(s)": [2.2], "C13–Ir(s)": [2.13]}, "own_bonds_Å": {"C1–C5": 1.52, "C5–C8": 1.53, "C8–C9": 1.51, "C9–C11": 1.44, "C11–C13": 1.5, "C8–C15": 1.54, "C13–C15": 1.53}, "bader_charge_e": -0.12, "bader_charges_e": {"C1": 0.02, "C5": 0.05, "C8": -0.07, "C9": -0.1, "C11": -0.1, "C13": -0.09, "C15": 0.04}, "work_function_eV": {"clean": 5.75, "with_it": 4.68}, "d_band_centre_of_the_bonded_atoms_when_clean_eV": -2.13, "largest_move_of_a_slab_atom_Å": 0.18, "wavenumbers_cm-1": "72 101 131 146 172 234 270 310 364 392 443 516 579 622 721 740 792 818 885 902 925 942 958 986 1015 1027 1047 1084 1117 1137 1200 1230 1237 1280 1301 1319 1348 1396 1405 1411 1431 2802 2821 2861 2887 2914 2971 3009 3014 3056 3074", "poses_and_their_eV_above_it_on_the_structures_mesh": [["C to 1 Ir (×4)", 0.0], ["C to 1 Ir (×4)", 0.02]], "structure_Å": "C1 0.00 0.00 3.34; H2 0.58 -0.77 3.88; H3 0.55 0.22 2.40; H4 0.00 0.92 3.94; C5 -1.41 -0.49 3.05; H6 -1.38 -1.48 2.55; H7 -1.94 -0.65 4.01; C8 -2.27 0.47 2.22; C9 -3.74 0.14 2.19; H10 -4.11 -0.80 2.60; C11 -4.51 1.36 2.19; H12 -5.50 1.44 2.63; C13 -3.55 2.51 2.16; H14 -3.91 3.43 2.64; C15 -2.26 1.93 2.73; H16 -1.35 2.49 2.48; H17 -2.34 1.90 3.85; Ir(s) -1.88 0.47 0.10; Ir(s) -4.64 0.48 0.18; Ir(s) -3.30 2.89 0.08"}, "run_times": ["a search for a fragment's poses with the learned potential PET-MAD (113 atoms): 408 s on 16 vCPUs (AMD EPYC).", "relaxations with a learned potential, and not DFT (113 atoms): 17 s on one shared H100.", "rev-vdW-DF2 relaxation of a slab, 5 runs (96 to 113 atoms): 58 to 193 s each on 16 vCPUs (AMD EPYC).", "rev-vdW-DF2 single point on a slab, with a search for lower electronic states, 3 runs (96 to 113 atoms): 37 to 533 s each on 16 vCPUs (AMD EPYC).", "r²SCAN+rVV10 single point on a slab, with a search for lower electronic states, 2 runs (96 to 113 atoms): 242 to 276 s each on 16 vCPUs (AMD EPYC).", "optB88-vdW single point on a slab, with a search for lower electronic states, 2 runs (96 to 113 atoms): 70 to 71 s each on 16 vCPUs (AMD EPYC).", "RPBE single point on a slab, with a search for lower electronic states, 2 runs (96 to 113 atoms): 52 to 62 s each on 16 vCPUs (AMD EPYC).", "rev-vdW-DF2 force constants of an adsorbate by finite differences in the DFT code, 3 runs (113 atoms): 720 to 884 s each on 16 vCPUs (AMD EPYC)."]}